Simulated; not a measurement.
{"material": "amorphous In₀.₅Y₀.₅O₁.₂₉N₀.₁₄ on GaN", "family": "amorphous insulators on GaN and silicon carbide", "design": {"channel": "GaN", "host": "In", "guest": "Y", "share": 0.5, "nitrogen": 0.1}, "what": "band alignment of amorphous In₀.₅Y₀.₅O₁.₂₉N₀.₁₄ on GaN(0001)", "method": "The line-up is the mean of 10 stacks in r²SCAN, and the insulator's edges are the median of 6 vibrating cells in dielectric-dependent PBE0. All were quenched with the learned potential PET-MAD. The channel's edges are HSE06's, with spin–orbit coupling. The code is our DFT code, but for the channel's lattice and spin–orbit shift and the permittivity, which are VASP's. The interfaces are abrupt, with no interlayer. A stack has a gap if r²SCAN gives it over 0.3 eV at its one k-point. The others are averaged in, and the barriers are unsound if they are the majority. The optical permittivity is from r²SCAN in VASP.", "check_against_measurements": {"summary": "Barriers for holes were compared with 18 photoemission values from three groups, mostly of simple oxides on GaN. A change of insulator within one group's values was 0.63 eV off, against 1.03 eV for predicting no change, but among the metal oxides alone it was hardly better than predicting no change. Barriers for electrons failed the same check (1.6 eV off, no better than no change), and oxynitrides, the interface's own dipole and the other properties are unchecked.", "properties": {"barrier for holes": {"bar": "missed, with an error in a change of 0.63 eV, where 0.5 was allowed and predicting no change gives 1.03", "least_change_taken_as_resolved": "0.65 eV"}}, "failed": {"barrier for electrons": "an error in a change of 1.63 eV, against a bar of 0.50 and 1.60 for predicting no change"}}, "known_limit": "Against 12 measured cases on GaN and SiC, ten of this method's conduction edges were within about 0.8 eV, as often high as low. MgO's was about 3 eV too low, and that of an oxide of Al and Ti 1.5 eV too high. So a change in the barrier for electrons between insulators was no better than predicting none.", "caveats": ["By our own rule, a cell is partly crystallised if its cations' strongest Bragg peak is over half a perfect crystal's. Glassy ones have 0.15 to 0.4 of it, and some lie between.", "The hybrid's gaps of these glasses can miss those of real films by about 2 eV either way. Silica's is 9.9 eV against a measured 8.9 (Afanas'ev and Stesmans, 2000), and MgO's barriers on GaN are 2.3 eV for holes and 0.1 for electrons, against a measured 1.2 and 2.8 (Supardan and colleagues, 2019)."], "percent_of_stacks_with_a_gap": 90.0, "channel_gap_ev": 3.154, "values": {"electron_barrier_ev": -0.467, "hole_barrier_ev": 0.731, "insulator_gap_ev": 3.418, "density_g_cm3": 5.653, "optical_permittivity": 4.212}, "standard_errors_of_sampling": {"electron_barrier_ev": 0.1, "hole_barrier_ev": 0.113, "insulator_gap_ev": 0.056, "density_g_cm3": 0.042, "optical_permittivity": 0.035}, "partly_crystallised_but_counted_with_the_rest": {"stacks": "0 of 10", "cells_of_the_glass": "1 of 6"}, "definitions": "The barrier for holes is the channel's valence edge less the insulator's, and that for electrons is the insulator's conduction edge less the channel's. By our own rule, the glass's valence edge passes over one filled level for every 20 anions, which in oxides usually puts it 0.2 to 0.7 eV under the highest, and with nitrogen can put it further. Its conduction edge passes over up to as many empty levels that are spread over fewer than ten atoms.", "run_times": ["r²SCAN and HSE06 on the channel's crystal in our DFT code (4 atoms): 11 s on 16 vCPUs (Intel Xeon).", "melt, quench and vibrations of the glass with PET-MAD, 6 runs (107 atoms): 1,765 to 1,894 s each on 4 vCPUs (AMD EPYC).", "r²SCAN relaxation of the glass in our DFT code, 6 runs (107 atoms): 150 to 512 s each on 16 vCPUs (AMD EPYC, Intel Xeon).", "levels of the glass in our DFT code, once with HSE06 and twice with dielectric-dependent PBE0, 6 runs (107 atoms): 291 to 744 s each on 16 vCPUs (AMD EPYC, Intel Xeon).", "melt and quench of the insulator on the channel with PET-MAD, 10 runs (293 atoms): 664 to 1,502 s each on 16 vCPUs (AMD EPYC, Intel Xeon).", "r²SCAN relaxation of the stack in our DFT code, 10 runs (383 atoms): 499 to 1,535 s each on 16 vCPUs (Intel Xeon)."]}